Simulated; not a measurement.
{"formula": "TiCoSn", "space_group": "F-43m", "property": "relaxed structure and ground state", "method": {"name": "rev-vdW-DF2", "program": "VASP 6.6.1", "in_general": "The crystal is relaxed with density functional theory in VASP, a plane-wave PAW code, using rev-vdW-DF2, a nonlocal van der Waals functional, with spin. DFT starts from a learned potential's guess (PET-MAD or PET-OMat) where that lies near the starting structure, and from the starting structure too where the guess goes far. A few collinear magnetic orders are tried wherever a moment survives, and the relaxation keeps the starting symmetry unless such an order lowers it. All this is at 0 K, for perfectly ordered crystals, without zero-point energy, spin–orbit coupling or a Hubbard U. VASP gives the energies, forces and stresses, and our own optimiser moves the atoms and the cell, with the stress corrected for the finite cutoff."}, "values": {"volume_Å3_per_atom": 17.21, "density_g_per_cm3": 7.25, "formation_energy_eV_per_atom": -0.342, "band_gap_eV": 0.0, "magnetic_order": "none"}, "structure": {"cell": {"a": 5.911}, "sites": [["Ti", "4a", 0, 0, 0], ["Co", "4c", 0.25, 0.25, 0.25], ["Sn", "4b", 0.5, 0.5, 0.5]], "relaxed_in": "rev-vdW-DF2", "starting_structure": "a calculated one from the Materials Project", "before_relaxation": {"space_group": "F-43m", "cell": {"a": 5.951}, "sites": [["Ti", "4a", 0, 0, 0], ["Co", "4c", 0.25, 0.25, 0.25], ["Sn", "4b", 0.5, 0.5, 0.5]]}}, "notes_on_the_results": {"notes": ["Relaxed TiCoSn: space group F-43m, 3 atoms in the primitive cell, 17.21 Å³ per atom, 7.25 g/cm³", "Neighbours: Ti has 4 Co at 2.56 Å and 6 Sn at 2.96 Å. Co has 4 Ti at 2.56 Å and 4 Sn at 2.56 Å. Sn has 4 Co at 2.56 Å and 6 Ti at 2.96 Å.", "Formation energy: −0.342 eV per atom, from ω-Ti (space group P6/mmm; rev-vdW-DF2 puts this form 11 meV per atom lower than hcp Ti), ferromagnetic hcp Co (space group P6_3/mmc) and grey Sn (space group Fd-3m).", "Magnetism: no moments.", "This is the lowest state found from six collinear starts. On the structure relaxed from parallel spins, rougher runs with fewer k-points give the states these energies in meV per Ti or Co atom: parallel (0.2 μB on Ti and 0.3 μB on Co), −2.7; no moments, 0. With each relaxed and with the full k-points, the lowest of them loses its moments.", "Band gap (rev-vdW-DF2): none, so it is a metal. The density of states at the Fermi level, averaged over about 0.1 eV, is 2.21 per eV per atom."]}, "run_times": {"this_calculation": ["The learned potential PET-OMat, first guess at the structure, which DFT may not use (3 atoms): 9 s on 4 vCPUs (AMD EPYC).", "VASP, rev-vdW-DF2 single point, 12 runs (light settings): from 19 s (3 atoms, 8×8×8 k-mesh) to 1.9 min (6 atoms, 216 k-points, spin-polarised) on 16 vCPUs, summing to 11 min.", "The learned potential PET-OMat, finite-difference Hessian to precondition DFT's relaxation, 7 runs (3 atoms): 6 to 11 s each on 4 vCPUs (AMD EPYC), summing to 62 s.", "VASP, rev-vdW-DF2 relaxation, 7 runs (3 atoms): from 1.9 min (7×7×7 k-mesh, spin-polarised, 3 steps) to 6.1 min (13×13×13 k-mesh, spin-polarised, 5 steps) on 16 vCPUs, summing to 28 min.", "VASP, rev-vdW-DF2 single point with band energies (3 atoms, 1,024 k-points, bands at 96 k-points): 86 s on 16 vCPUs (Intel Xeon).", "Together these used 11 vCPU-hours."]}}